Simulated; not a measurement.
{"formula": "Ti5MnRu4", "space_group": "P4/mmm", "property": "relaxed structure and formation energy", "method": {"name": "r²SCAN", "program": "dft", "known_error": "On magnetic metals in our tests, it missed measured formation enthalpies by 0.08 eV per atom and volumes by 2% on average. Its competing phases and elements may have used any of our builds. Put on one zero, their energies agreed within 0.13 meV per atom in nine of ten, but about one magnetic run in fifty ended in another state."}, "notes": ["A learned potential took the relaxation's first steps, and DFT finished it. No distortion of lower symmetry was looked for, except any that an order of spins or orbitals brings, so the crystal may be unstable against one.", "The hull is built from a list of measured and predicted phases of these elements, in the same method. Most of those were relaxed by a learned potential and then loosely by DFT, which in a few left the potential's cell as it was.", "In our tests the cohesive energies of 22 transition metals missed by 0.4 eV per atom on average, and a compound carries its elements' errors in proportion.", "The states at the Fermi level are averaged over about 0.1 eV.", "A label such as Ti1 counts that element's sites, in the structure's order.", "The formation energy is relative to ω-Ti (lower in r²SCAN than its usual form), antiferromagnetic δ-Mn (lower in r²SCAN than its usual form) and hcp Ru.", "Our list of phases has no other structure of this formula, so none was compared.", "r²SCAN can give a metal moments that are too large, or that the real one lacks, and can choose the wrong order."], "caution": "Some of these results are doubtful; see the notes after them.", "values": {"formation_energy_eV_per_atom": -0.698, "energy_above_hull_meV_per_atom": 5, "cohesive_energy_eV_per_atom": 5.88, "band_gap_eV": 0.0, "states_at_fermi_level_per_eV_per_atom": 0.33, "unenhanced_sommerfeld_coefficient_mJ_per_K2_per_mol_of_atoms": 0.78, "density_g_per_cm3": 8.14, "volume_Å3_per_atom": 14.24, "magnetic_order": "ferromagnetic", "kind_of_order_is_decided_in_this_method": false, "net_moment_μB_per_formula_unit": 0.55, "dimensions_of_bonding": 3, "is_polar": false, "nearest_neighbours_Å": {"Ti–Mn": 2.62, "Ti–Ru": 2.64}, "neighbours": {"Ti1": "8 Ru at 2.65 Å and 6 Ti (4 at 3.05 and 2 at 3.08 Å)", "Ti2": "8 Ru (4 at 2.64 and 4 at 2.66 Å) and 6 Ti (4 at 3.05, 1 at 3.07 and 1 at 3.08 Å)", "Ti3": "4 Mn at 2.62 Å, 4 Ru at 2.66 Å and 6 Ti (1 at 2.98, 4 at 3.05 and 1 at 3.07 Å)", "Mn": "8 Ti at 2.62 Å, 2 Ru at 3.04 Å and 4 Mn at 3.05 Å", "Ru1": "8 Ti (4 at 2.65 and 4 at 2.66 Å) and 6 Ru (4 at 3.05 and 2 at 3.07 Å)", "Ru2": "8 Ti (4 at 2.64 and 4 at 2.66 Å), 1 Mn at 3.04 Å and 5 Ru (4 at 3.05 and 1 at 3.07 Å)"}, "lowest_mixture_of_other_formulas": [{"formula": "Ti6MnRu5", "space_group": "Immm", "share_of_atoms": 0.933, "formation_energy_eV_per_atom": -0.727, "structure_is_from": "Alexandria"}, {"formula": "Ti3Mn2Ru", "space_group": "P4/mmm", "share_of_atoms": 0.067, "formation_energy_eV_per_atom": -0.368, "structure_is_from": "Alexandria"}], "energy_above_that_mixture_meV_per_atom": 5}, "structure": {"cell": {"a": 3.053, "c": 15.287}, "sites": [["Ti", "1a", 0, 0, 0], ["Ti", "2g", 0, 0, 0.2018], ["Ti", "2g", 0, 0, 0.4027], ["Mn", "1d", 0.5, 0.5, 0.5], ["Ru", "2h", 0.5, 0.5, 0.1004], ["Ru", "2h", 0.5, 0.5, 0.3012]], "relaxed_in": "r²SCAN", "before_relaxation": {"source": "a calculated one from the Open Quantum Materials Database", "space_group": "P4/mmm", "cell": {"a": 3.05, "c": 15.284}, "sites": [["Ti", "1a", 0, 0, 0], ["Ti", "2g", 0, 0, 0.2034], ["Ti", "2g", 0, 0, 0.406], ["Mn", "1d", 0.5, 0.5, 0.5], ["Ru", "2h", 0.5, 0.5, 0.1006], ["Ru", "2h", 0.5, 0.5, 0.3017]]}}, "notes_on_the_results": {"notes": ["The relaxed crystal is itself among the listed phases, one from OQMD.", "The magnetic order is undecided, since the lowest states are too close to rank with confidence."]}, "run_times": {"relaxation_and_ground_state": ["The learned potential PET-OMat, first guess at the structure, which DFT may not use (10 atoms): 7 s on 4 vCPUs (AMD EPYC).", "r²SCAN single point, 6 runs (10 atoms): from 11 s (324 k-points, light settings) to 33 s (392 k-points, spin-polarised, light settings) on 4 vCPUs (AMD EPYC), summing to 2.1 min.", "r²SCAN single point, 3 runs (spin-polarised): from 16 s (10 atoms, 676 k-points) to 18 s (20 atoms, 144 k-points, light settings) on 16 vCPUs (AMD EPYC), summing to 51 s.", "r²SCAN relaxation (10 atoms, 288 k-points, spin-polarised, 7 steps): 20 s on 16 vCPUs (AMD EPYC).", "r²SCAN single point, 2 runs (10 atoms, spin-polarised, light settings): 51 s (288 k-points) and 97 s (324 k-points) on 4 vCPUs (AMD EPYC).", "r²SCAN single point, 7 runs (spin-polarised, light settings): from 31 s (20 atoms, 196 k-points) to 9.0 min (20 atoms, 200 k-points) on 16 vCPUs (AMD EPYC), summing to 23 min.", "r²SCAN single point, 3 runs (spin-polarised): from 13 s (10 atoms, 676 k-points) to 3.7 min (40 atoms, 128 k-points, light settings) on 16 vCPUs (AMD EPYC), summing to 4.7 min.", "r²SCAN relaxation, 5 runs: from 9 s (10 atoms, 288 k-points, 5 steps) to 3.9 min (40 atoms, 84 k-points, spin-polarised, 10 steps) on 16 vCPUs (AMD EPYC), summing to 8.6 min.", "r²SCAN relaxation (40 atoms, 84 k-points, spin-polarised, 7 steps): 9.5 min on 16 vCPUs (AMD EPYC).", "r²SCAN single point with band energies (10 atoms, 676 k-points, bands at 162 k-points, spin-polarised): 24 s on 16 vCPUs (AMD EPYC).", "Together these used 13 vCPU-hours."]}}